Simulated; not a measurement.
{"formula": "BaAl4O7", "space_group": "Pnma", "property": "spin–orbit splittings at the band edges", "method": {"name": "r²SCAN with spin–orbit coupling", "program": "dft", "known_error": "In our tests on 11 semiconductors with no atom heavier than tellurium, r²SCAN's split-off energies were typically 5% under the measured ones (in Carrier and Wei, arXiv:cond-mat/0403409), while its gaps are usually too narrow, and its spin splittings have had only one test against measurement (Sakano et al., arXiv:1205.3005)."}, "notes": ["The bands, and so the gap, were made self-consistent with spin–orbit coupling, with no atom moved.", "The crystal has an inversion, which with time reversal keeps every level twofold, so no band's spins are split.", "Coordinates of k are in the reciprocal axes of the conventional cell.", "The remaining notes are on the crystal's structure and ground state.", "The gap in r²SCAN is typically 20 to 30% too narrow, by our tests."], "caution": "The crystal's structure or ground state is in some doubt; see the notes after the results.", "structure": {"cell": {"a": 10.263, "b": 12.891, "c": 4.898}, "sites": [["Ba", "4c", 0.1663, 0.25, 0.2266], ["Al", "8d", 0.0922, 0.6319, 0.2937], ["Al", "8d", 0.1569, 0.0016, 0.7997], ["O", "4c", 0.3384, 0.25, 0.7082], ["O", "8d", 0.0693, 0.1162, 0.8025], ["O", "8d", 0.1097, 0.6134, 0.6454], ["O", "8d", 0.1899, 0.5312, 0.1453]], "relaxed_in": "r²SCAN", "starting_structure": "a calculated one from the Materials Project"}, "values": {"r²SCAN_gap_without_the_coupling_eV": 5.06, "r²SCAN_gap_with_the_coupling_eV": 5.06, "valence_top_at": "near k = (0.16, 0, 0.42)", "conduction_bottom_at": "Γ", "valence_spin_splitting_meV": 0, "valence_spin_splitting_coefficient_α_eV_Å": 0, "conduction_spin_splitting_meV": 0, "conduction_spin_splitting_coefficient_α_eV_Å": 0}, "ground_state": {"method": "r²SCAN", "program": "dft", "energy_above_hull_meV_per_atom": 40, "magnetic_order": "none"}, "notes_on_the_results": {"notes": ["Without the coupling, neither edge is a threefold level that lies clear of the other bands, so no split-off energy is given.", "The remaining notes are on the crystal's structure and ground state.", "The crystal's relaxation began in space group Pmc2_1 with 48 atoms in the primitive cell, and ended within 0.03 Å of the higher symmetry of space group Pnma.", "Another structure of this formula, one built by analogy with a form of SrAl₄O₇, in space group C2/c, lies 23 meV per atom below the crystal."]}, "run_times": {"this_property": ["r²SCAN+SOC single point with band energies (48 atoms, 16 k-points, with a search for the band edges): 56 min on 16 vCPUs (AMD EPYC)."]}}